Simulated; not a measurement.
{"formula": "LaFe2Ni3", "space_group": "P6/mmm", "property": "magnetic ground state among collinear orders", "method": {"name": "r²SCAN", "program": "dft", "known_error": "On metals of V to Ni other than oxides and halides in our tests, it told rightly whether a magnet has a net moment or is an antiferromagnet in 82 of 96, made strong magnets' net moments 14% too large on average, and gave moments to 13 of 22 that have no magnetic order. Its competing phases and elements may have used any of our builds. Put on one zero, their energies agreed within 0.13 meV per atom in nine of ten, but about one magnetic run in fifty ended in another state."}, "notes": ["The moments are spins alone, and a site's is that within a sphere whose radius is about 0.4 of its atom's shortest bond.", "Moments that are too large can reverse the polarisation's sign, as they do in iron.", "r²SCAN puts the magnetic metals Cr, Fe and Co too low in energy beside many of their compounds, so one that has been made can seem unstable, most of all where that element is among its competing phases.", "In our tests r²SCAN made most magnetic metals' net moments too large, a few by over half. A weak moment can be several times too large, and even a large one may not be real."], "caution": "Some of these results are doubtful; see the notes after them.", "structure": {"cell": {"a": 5.157, "c": 3.875}, "sites": [["La", "1a", 0, 0, 0], ["Fe", "2c", "1/3", "2/3", 0], ["Ni", "3g", 0.5, 0, 0.5]], "relaxed_in": "r²SCAN", "starting_structure": "a calculated one from the Alexandria database"}, "values": {"magnetic_order": "ferromagnetic", "kind_of_order_is_decided_in_this_method": true, "net_moment_μB_per_formula_unit": 7.11, "magnetisation_T": 0.93, "site_moments_μB": {"La": -0.15, "Fe": 2.97, "Ni": 0.68}, "spin_polarisation_at_fermi_level_percent": -21, "list_of_orders": [{"order": "parallel spins", "energy_meV_per_magnetic_atom": 0}, {"order": "spins opposed in none of the Fe–Fe pairs at 2.98 Å and half at 3.87 Å", "energy_meV_per_magnetic_atom": 49}, {"order": "spins opposed in 1/3 of the Fe–Fe pairs at 2.98 Å and none at 3.87 Å", "energy_meV_per_magnetic_atom": 62}, {"order": "spins opposed in 2/3 of the Fe–Fe pairs at 2.98 Å and none at 3.87 Å", "energy_meV_per_magnetic_atom": 109}, {"order": "spins opposed in all of the Fe–Fe pairs at 2.98 Å and none at 3.87 Å", "energy_meV_per_magnetic_atom": 149}]}, "ground_state": {"method": "r²SCAN", "program": "dft", "energy_above_hull_meV_per_atom": 52}, "notes_on_the_results": {"notes": ["By their coarse meshes of k-points, the list's energies can be several meV off.", "The polarisation is averaged over about 0.1 eV, and is negative since it favours the minority spin.", "This is the lowest state found from 11 collinear starts. The list's distances and energies, per Fe or Ni atom, are from rougher runs with fewer k-points, on the structure relaxed from parallel spins. With the two compared states relaxed and with the full k-points, the best other state of short period (spins opposed in 1/3 of the pairs at 2.98 Å and none at 3.87 Å) lies 59 meV per Fe or Ni atom higher. An order that turns over less often, as with two layers up and two down, or unevenly, as with one spin in four, lies closer to parallel spins, at +49 meV per Fe or Ni atom in the rougher runs, but isn't counted as the best other state. The list leaves out further states, from +110 up."]}}